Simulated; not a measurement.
{"formula": "Ti5Nb2Mo2", "space_group": "C2/m", "property": "Bader charges", "method": {"name": "r²SCAN, with Bader's analysis of the density", "program": "our DFT code", "known_error": "In our tests on over 100 crystals, our DFT code's and VASP's mean charges of an element differed by 0.01 e in the median, and by about 0.3 e at most, in perchlorates, where our DFT code's match a calculation with all the electrons."}, "notes": ["A Bader charge is not an oxidation state: in a salt it's usually smaller, and in an alloy it also counts how the atoms share the space.", "Our own script averages the atoms' charges, and gives any maximum of the density on a bond between two like atoms of a non-metal or metalloid to those atoms.", "Electrons between the atoms, as in an electride, count as an atom's unless the density has a maximum there."], "structure": {"cell": {"a": 9.714, "b": 4.535, "c": 7.032, "beta": 102.16}, "sites": [["Ti", "2a", 0, 0, 0], ["Ti", "4i", 0.1221, 0, 0.655], ["Ti", "4i", 0.4288, 0, 0.6616], ["Nb", "4i", 0.3286, 0, 0.0199], ["Mo", "4i", 0.2211, 0, 0.3288]], "relaxed_in": "r²SCAN", "starting_structure": "a calculated one from the Alexandria database"}, "values": {"mean_charges_e": {"Ti": 0.84, "Nb": -0.47, "Mo": -1.63}, "mean_basin_volumes_Å3": {"Ti": 12.7, "Nb": 20.4, "Mo": 23.7}}, "ground_state": {"method": "r²SCAN", "program": "our DFT code", "energy_above_hull_meV_per_atom": 25, "magnetic_order": "none"}, "run_times": {"this_property": ["Our DFT code, r²SCAN single point with Bader charges (9 atoms, 648 k-points): 19 s on 16 vCPUs (AMD EPYC)."]}}